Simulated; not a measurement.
{"formula": "La2Ni4SnSb3", "space_group": "P-4m2", "property": "relaxed structure and formation energy", "method": {"name": "r²SCAN", "program": "dft", "known_error": "On compounds other than oxides and halides in our tests, it missed measured formation enthalpies by 0.06 eV per atom and volumes by 1.6% on average. Its competing phases and elements may have used any of our builds. Put on one zero, their energies agreed within 0.13 meV per atom in nine of ten, but about one magnetic run in fifty ended in another state."}, "notes": ["A learned potential took the relaxation's first steps, and DFT finished it. No distortion of lower symmetry was looked for, except any that an order of spins or orbitals brings, so the crystal may be unstable against one.", "The values with spin–orbit coupling rest on a further run, with no atom moved. All the others leave it out.", "The hull is built from a list of measured and predicted phases of these elements, in the same method. Most of those were relaxed by a learned potential and then loosely by DFT, which in a few left the potential's cell as it was.", "In our tests the cohesive energies of 22 transition metals missed by 0.4 eV per atom on average, and a compound carries its elements' errors in proportion.", "The states at the Fermi level are averaged over about 0.1 eV.", "A label such as Ni1 counts that element's sites, in the structure's order.", "Our list of phases has no other structure of this formula, so none was compared.", "r²SCAN puts grey tin, the reference for Sn, about 0.1 eV per atom too far below white tin, the metal (against the real difference in Mehl et al., arXiv:2010.07168). So a metal's formation energy can be about 0.1 eV too high for each Sn atom, as our fit to measured intermetallics also finds, with a wide scatter. That changes its energy above the hull only where elemental Sn is a competing phase."], "values": {"formation_energy_eV_per_atom": -0.726, "energy_above_hull_meV_per_atom": 6, "cohesive_energy_eV_per_atom": 4.46, "band_gap_eV": 0.0, "states_at_fermi_level_per_eV_per_atom": 0.53, "unenhanced_sommerfeld_coefficient_mJ_per_K2_per_mol_of_atoms": 1.24, "density_g_per_cm3": 8.22, "volume_Å3_per_atom": 20.14, "magnetic_order": "none", "formation_energy_with_spin_orbit_eV_per_atom": -0.724, "band_gap_with_spin_orbit_eV": 0.0, "states_at_fermi_level_with_spin_orbit_per_eV_per_atom": 0.53, "dimensions_of_bonding": 3, "is_polar": false, "nearest_neighbours_Å": {"Ni–Sb": 2.53, "Ni–Sn": 2.56, "La–Ni": 3.29}, "neighbours": {"La": "8 Ni (4 at 3.29 and 4 at 3.44 Å), 6 Sb (4 at 3.35 and 2 at 3.46 Å) and 2 Sn at 3.46 Å [1 more Sb at 3.71 Å]", "Ni1 and Ni2": "4 Sb at 2.57 Å, 4 Ni at 3.15 Å and 4 La at 3.29 Å", "Ni3": "3 Sb (1 at 2.53 and 2 at 2.56 Å), 2 Sn at 2.56 Å and 4 La at 3.44 Å", "Sn": "4 Ni at 2.56 Å, 4 Sb at 3.15 Å and 4 La at 3.46 Å [distorted cuboctahedron]", "Sb1": "4 Ni at 2.56 Å, 4 Sn at 3.15 Å and 4 La at 3.46 Å [distorted cuboctahedron]", "Sb2": "5 Ni (1 at 2.53 and 4 at 2.57 Å) and 4 La at 3.35 Å [1 more La at 3.71 Å]"}, "lowest_mixture_of_other_formulas": [{"formula": "LaNi2Sb2", "space_group": "P4/nmm", "share_of_atoms": 0.5, "formation_energy_eV_per_atom": -0.742, "structure_is_by_analogy": true}, {"formula": "Ni3Sn2", "space_group": "Pnma", "share_of_atoms": 0.25, "formation_energy_eV_per_atom": -0.215, "structure_is_from": "the Materials Project"}, {"formula": "LaSb", "space_group": "Fm-3m", "share_of_atoms": 0.2, "formation_energy_eV_per_atom": -1.534, "structure_is_from": "the Materials Project"}, {"formula": "Ni", "share_of_atoms": 0.05}], "energy_above_that_mixture_meV_per_atom": 6}, "structure": {"cell": {"a": 4.451, "c": 10.166}, "sites": [["La", "2g", 0, 0.5, 0.2388], ["Ni", "1a", 0, 0, 0], ["Ni", "1b", 0.5, 0.5, 0], ["Ni", "2g", 0, 0.5, 0.6252], ["Sn", "1c", 0.5, 0.5, 0.5], ["Sb", "1d", 0, 0, 0.5], ["Sb", "2g", 0, 0.5, 0.8742]], "relaxed_in": "r²SCAN", "before_relaxation": {"source": "a calculated one from the Alexandria database", "space_group": "P-4m2", "cell": {"a": 4.478, "c": 10.214}, "sites": [["La", "2g", 0, 0.5, 0.2382], ["Ni", "1a", 0, 0, 0], ["Ni", "1b", 0.5, 0.5, 0], ["Ni", "2g", 0, 0.5, 0.6266], ["Sn", "1c", 0.5, 0.5, 0.5], ["Sb", "1d", 0, 0, 0.5], ["Sb", "2g", 0, 0.5, 0.874]]}}, "notes_on_the_results": {"notes": ["The formation energy is relative to double hcp La, ferromagnetic fcc Ni, grey Sn and rhombohedral Sb.", "The relaxed crystal is itself among the listed phases, one from Alexandria.", "No lower state came from starting with parallel or opposed spins."]}, "run_times": {"relaxation_and_ground_state": ["The learned potential PET-OMat, first guess at the structure, which DFT may not use (10 atoms): 9 s on 4 vCPUs (AMD EPYC).", "r²SCAN single point, 12 runs (10 atoms): from 17 s (192 k-points, light settings) to 42 s (192 k-points, spin-polarised, light settings) on 4 vCPUs (AMD EPYC), summing to 5.5 min.", "r²SCAN single point, 2 runs (20 atoms, spin-polarised, light settings): 14 s (98 k-points) and 32 s (128 k-points) on 16 vCPUs (AMD EPYC).", "r²SCAN relaxation (10 atoms, 196 k-points, 5 steps): 18 s on 16 vCPUs (AMD EPYC).", "r²SCAN single point with band energies (10 atoms, 256 k-points, bands at 115 k-points): 17 s on 16 vCPUs (AMD EPYC).", "r²SCAN single point with density of states (10 atoms, 147 k-points, 1,176-point k-mesh for the density of states): 15 s on 16 vCPUs (AMD EPYC).", "r²SCAN+SOC single point with density of states (10 atoms, 147 k-points, 1,176-point k-mesh for the density of states): 47 s on 16 vCPUs (AMD EPYC).", "Together these used 61 vCPU-minutes."]}}